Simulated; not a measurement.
{"formula": "YbMgAu", "space_group": "Pnma", "property": "electric field gradients and quadrupole couplings", "method": {"name": "r²SCAN", "program": "dft", "known_error": "These runs use's own PAW data, which differ from the ground state's."}, "notes": ["The gradients are for atoms at rest. Vzz is the tensor's principal value of largest size. A coupling is the size of eQVzz/h, for the isotope's tabulated quadrupole moment Q (Stone, IAEA, INDC(NDS)-0833, 2021).", "Spin–orbit coupling is left out, which can move the gradients at and beside Yb and Au. In our tests it moved some heavy elements' by next to nothing, and Bi's in Bi₂Se₃ by over half.", "The remaining notes are on the crystal's structure and ground state.", "r²SCAN binds trivalent Yb too weakly, by about 0.6 eV for each Yb atom beyond its usual error, and divalent YbCl₂ by 0.4, in our tests against measurement. It also puts Yb's filled 4f levels too high, which narrows the gap of a compound of divalent Yb or closes it."], "caution": "Some of these results are doubtful; see the notes after them.", "values": {"sites": {"Yb": {"Vzz_1e21_V_per_m2": null}, "Mg": {"Vzz_1e21_V_per_m2": -0.69, "asymmetry": 0.07, "isotope": "25Mg", "quadrupole_coupling_size_MHz": 3.34, "highest_NQR_line_MHz": 1.0}, "Au": {"Vzz_1e21_V_per_m2": 14.5, "asymmetry": 0.9, "Vzz_axis": "at 42° to its shortest bond (to Mg)", "isotope": "197Au", "quadrupole_coupling_size_MHz": 192, "highest_NQR_line_MHz": 108}}}, "structure": {"cell": {"a": 7.271, "b": 4.344, "c": 8.634}, "sites": [["Yb", "4c", 0.0379, 0.25, 0.1744], ["Mg", "4c", 0.1369, 0.25, 0.5597], ["Au", "4c", 0.2591, 0.25, 0.8713]], "relaxed_in": "r²SCAN", "starting_structure": "a measured one from the Crystallography Open Database"}, "ground_state": {"method": "r²SCAN", "program": "dft", "energy_above_hull_meV_per_atom": 0, "magnetic_order": "none"}, "notes_on_the_results": {"notes": ["In 10²¹ V/m², Vzz comes out as +7.79 (asymmetry 0.25) at Yb. That isn't given as a value, since the f shell may be partly filled, and this calculation can't be relied on for which of its orbitals are filled.", "By Löwdin's projections in the DFT code, Au's d orbitals hold 9.68 electrons, and dxy + dx²−y² − (dxz + dyz)/2 − dz² is +0.01, with z along the axis of Vzz. These counts move charge from anions to cations, so they compare only between sites with like neighbours, and to about 0.03 electron. A positive imbalance makes Vzz more positive, but uneven p orbitals, which aren't counted, often outweigh it.", "The gradient at Au is less sure than the known error says. Those of linear gold(I) were 11 to 38% too small, and those of square-planar gold(III) up to 1.9 mm/s off, most of all where the measured one is near zero.", "At Mg, a coarser mesh of k-points may change the gradient by up to a quarter, or by 0.04 × 10²¹ V/m² where it is small.", "Where the asymmetry is near 1, Vzz's sign and axis say little.", "The remaining notes are on the crystal's structure and ground state.", "Learned potentials relaxed some other structures of this formula and put them higher, and DFT didn't calculate them, so one may still be lower.", "Spin–orbit coupling takes the ground state's density of states at the Fermi level from 0.74 to 1.41 per eV per atom. So large a change may come from a sharp peak, and is then unreliable."]}, "run_times": {"this_property": ["r²SCAN single point with electric field gradients (12 atoms, 720 k-points): 94 s on 4 vCPUs (Intel Xeon).", "r²SCAN single point with electric field gradients on a coarser k-mesh as a check (12 atoms, 320 k-points): 49 s on 4 vCPUs (Intel Xeon).", "r²SCAN single point (12 atoms, 320 k-points): 26 s on 16 vCPUs (AMD EPYC).", "Together these used 16 vCPU-minutes."]}}